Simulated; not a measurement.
{"formula": "Sr2HfO4", "space_group": "I4_1/acd", "property": "spin–orbit splittings at the band edges", "method": {"name": "r²SCAN with spin–orbit coupling", "program": "dft", "known_error": "In our tests on 11 semiconductors with no atom heavier than tellurium, r²SCAN's split-off energies were typically 5% under the measured ones (in Carrier and Wei, arXiv:cond-mat/0403409), while its gaps are usually too narrow, and its spin splittings have had only one test against measurement (Sakano et al., arXiv:1205.3005)."}, "notes": ["The bands, and so the gap, were made self-consistent with spin–orbit coupling, with no atom moved.", "The crystal has an inversion, which with time reversal keeps every level twofold, so no band's spins are split.", "The remaining notes are on the crystal's structure and ground state.", "The gap in r²SCAN is typically 20 to 30% too narrow, by our tests."], "caution": "Some of these results are doubtful; see the notes after them.", "structure": {"origin_choice": 2, "cell": {"a": 5.707, "c": 26.05}, "sites": [["Sr", "16d", 0, 0.25, 0.0498], ["Hf", "8a", 0, 0.25, 0.375], ["O", "16d", 0, 0.25, 0.2941], ["O", "16f", 0.2019, 0.4519, 0.125]], "relaxed_in": "r²SCAN", "starting_structure": "a calculated one from the Alexandria database"}, "values": {"r²SCAN_gap_without_the_coupling_eV": 4.68, "r²SCAN_gap_with_the_coupling_eV": 4.65, "valence_top_at": "Γ", "conduction_bottom_at": "Γ", "valence_spin_splitting_meV": 0, "valence_spin_splitting_coefficient_α_eV_Å": 0, "conduction_spin_splitting_meV": 0, "conduction_spin_splitting_coefficient_α_eV_Å": 0}, "ground_state": {"method": "r²SCAN", "program": "dft", "energy_above_hull_meV_per_atom": 18, "magnetic_order": "none"}, "notes_on_the_results": {"notes": ["Without the coupling, the valence edge at Γ has three levels within 138 meV. With it, the second pair of levels there lies 123 meV lower than the first, and the third 190 meV lower. The closest fit to one threefold level has a split-off energy of 88 meV. That doesn't count as a value, since without the coupling another level lies only 68 meV beyond them, and may be among those pairs.", "Without the coupling, the conduction edge isn't a threefold level that lies clear of the other bands, so it gets no split-off energy.", "The remaining notes are on the crystal's structure and ground state.", "Another structure of this formula, one from the Materials Project in space group P4_2/ncm, lies 6 meV per atom below the crystal."]}, "run_times": {"this_property": ["r²SCAN+SOC single point with band energies (28 atoms, 25 k-points, with a search for the band edges over many further k-points): 40 s on 16 vCPUs (AMD EPYC)."]}}